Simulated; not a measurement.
{"formula": "SrMg2Ag", "space_group": "Cmcm", "property": "relaxed structure and formation energy", "method": {"name": "r²SCAN", "program": "dft", "known_error": "On alloys and other crystals with few anions or none in our tests, it missed measured formation enthalpies by 0.05 eV per atom and volumes by 1.5% on average."}, "notes": ["A learned potential took the relaxation's first steps, and DFT finished it. No distortion of lower symmetry was looked for, except any that an order of spins or orbitals brings, so the crystal may be unstable against one.", "The hull is built from a list of measured and predicted phases of these elements, in the same method. Most of those were relaxed by a learned potential and then loosely by DFT, which in a few left the potential's cell as it was.", "In our tests the cohesive energies of 22 transition metals missed by 0.4 eV per atom on average, and a compound carries its elements' errors in proportion.", "The states at the Fermi level are averaged over about 0.1 eV.", "The formation energy is relative to fcc Sr (ferromagnetic in r²SCAN, unlike the real metal; the moments lower it by about 8 meV per atom), hcp Mg and fcc Ag.", "Our list of phases has no other structure of this formula, so none was compared."], "values": {"formation_energy_eV_per_atom": -0.2, "energy_above_hull_meV_per_atom": 0, "cohesive_energy_eV_per_atom": 2.22, "band_gap_eV": 0.0, "states_at_fermi_level_per_eV_per_atom": 0.52, "unenhanced_sommerfeld_coefficient_mJ_per_K2_per_mol_of_atoms": 1.22, "density_g_per_cm3": 3.74, "volume_Å3_per_atom": 27.07, "magnetic_order": "none", "dimensions_of_bonding": 3, "is_polar": false, "nearest_neighbours_Å": {"Mg–Ag": 2.89, "Sr–Ag": 3.21}, "neighbours": {"Sr": "3 Ag (1 at 3.21 and 2 at 3.33 Å) and 10 Mg (2 at 3.64, 4 at 3.65 and 4 at 3.69 Å)", "Mg": "3 Ag (2 at 2.89 and 1 at 2.90 Å), 3 Mg (2 at 3.19 and 1 at 3.28 Å) and 5 Sr (1 at 3.64, 2 at 3.65 and 2 at 3.69 Å)", "Ag": "6 Mg (4 at 2.89 and 2 at 2.90 Å) and 3 Sr (1 at 3.21 and 2 at 3.33 Å)"}, "lowest_mixture_of_other_formulas": [{"formula": "SrMg4Ag2", "space_group": "P4_2/mnm", "share_of_atoms": 0.438, "formation_energy_eV_per_atom": -0.2, "structure_is_from": "Alexandria"}, {"formula": "SrMgAg", "space_group": "Pnma", "share_of_atoms": 0.375, "formation_energy_eV_per_atom": -0.234, "structure_is_from": "OQMD"}, {"formula": "SrMg2", "space_group": "P6_3/mmc", "share_of_atoms": 0.188, "formation_energy_eV_per_atom": -0.111, "structure_is_from": "the Materials Project"}], "energy_above_that_mixture_meV_per_atom": -4}, "structure": {"cell": {"a": 4.491, "b": 11.345, "c": 8.5}, "sites": [["Sr", "4c", 0, 0.0538, 0.25], ["Mg", "8f", 0, 0.3401, 0.0573], ["Ag", "4c", 0, 0.7712, 0.25]], "relaxed_in": "r²SCAN", "before_relaxation": {"source": "a calculated one from the Materials Cloud three-dimensional crystals database, as copied in the data set Massive Atomic Diversity", "space_group": "Cmcm", "cell": {"a": 4.462, "b": 11.134, "c": 8.405}, "sites": [["Sr", "4c", 0, 0.0559, 0.25], ["Mg", "8f", 0, 0.3437, 0.0566], ["Ag", "4c", 0, 0.772, 0.25]]}}, "notes_on_the_results": {"notes": ["The relaxed crystal is itself among the listed phases, one from OQMD.", "No moments survive from a start with parallel spins."]}, "run_times": {"relaxation_and_ground_state": ["r²SCAN single point, 4 runs (8 atoms): from 4 s (144 k-points, light settings) to 32 s (48 k-points, spin-polarised) on 4 vCPUs, summing to 77 s.", "r²SCAN relaxation (8 atoms, 240 k-points, 4 steps): 10 s on 16 vCPUs (AMD EPYC).", "r²SCAN single point with band energies (8 atoms, 240 k-points, bands at 193 k-points): 6 s on 16 vCPUs (AMD EPYC).", "Together these used 9.4 vCPU-minutes."]}}